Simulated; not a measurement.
{"property": "how strain changes a hop's barrier", "host": "diamond", "formula": "C", "defect": "an interstitial Li", "symbol": "Li_i", "method": "Plane-wave PAW DFT, in a supercell of 256 sites with one k-point away from Γ, Gaussian smearing of 0.01 eV and no symmetry, at 0 K and without vibrations, dispersion or spin–orbit coupling. The starts are the lowest form and the highest saddle of the lowest path for long-range travel that a search with elastic bands had found in r²SCAN, without strain and with an older build. r²SCAN relaxed the atoms to 0.005 eV/Å without strain, and to 0.01 at each strain of the series. The saddle, to twice those forces, came from a minimum-mode search that tested its curvature and order once but not its ends, and was mostly followed by relaxations across that mode and our own Newton steps along it. HSE06 and PBEsol each moved the atoms again, without strain. Each method has its own lattice and elastic constants, and its cutoff's middle is 450 eV in r²SCAN, 390 eV in HSE06 and 390 eV in PBEsol. Each relaxed cell was searched for lower electronic states. A strained one starts from the unstrained structure and magnetic order, so another form may come lower under strain. Dipoles come from the stress less the perfect supercell's, averaged over the defect's own symmetry. Charged formation energies have Kumagai and Oba's correction, with r²SCAN's static permittivity and its slope in the strain. Their dipoles take the band edge's own slope, in place of the program's estimated offset. A barrier is a plain difference of energies.", "known_error": "This kind missed its check against measurements. The main methods missed five measured migration volumes, all small, by 93% of their mean size on average. Only one was in a host with a gap, germanium, where r²SCAN has the right sign but over twice the size. No saddle's anisotropy was checked. A migration volume can depend on the supercell's size, mostly in oxides and Ge. In r²SCAN a larger supercell changed 13 of 77 migration volumes by over 10% and 0.5 Å³, with a median of 19% among those. Ten of them were among the 32 in oxides, and two among the five in Ge.", "definitions": "Strain and stress are positive in tension. The conventional cell's a lies along x and its b in the plane of x and y, and tensors are listed as xx, yy, zz, yz, xz and xy. The elastic dipole is minus the formation energy's slope in the strain, with the atoms' chemical potentials fixed. The relaxation volume is that energy's slope in the pressure, where 1 Å³ is 6.24 meV/GPa. It's the crystal's change of volume at a fixed number of sites. An atom's listed neighbours are only its nearest, and may leave out bonds that are over about a tenth longer. A charged defect's values depend on where its electrons go, and have the Fermi level tied to the valence band's top unless they name the conduction band. Where a strain splits either edge, dipoles and slopes take its mean. The barrier is the saddle's energy over the lowest form's, which needn't lie beside it, and leaves out the defect's formation. The migration dipole is the saddle's less the mean over the lowest form's orientations, and a positive migration volume means that pressure raises the barrier. Under biaxial strain the crystal is a film on the named plane with a free face, and under uniaxial stress a bar along the named direction with free sides, both by linear elasticity. Slopes are for the printed orientation under each equivalent plane or direction. The series takes at each sign the one that lowers the energy most, as if the defect could turn, and does so for the form and the saddle separately, so it gives the easiest copy of this hop, which needn't be enough for long-range travel. The barrier's slopes hold only while a strain splits the lowest form's orientations by less than kT.", "notes": ["This charge needn't be the stable one at a given Fermi level."], "host_crystal": {"space_group": "Fd-3m", "a_b_c_Å": {"r²SCAN": [3.56, 3.56, 3.56], "HSE06": [3.545, 3.545, 3.545], "PBEsol": [3.554, 3.554, 3.554]}, "volume_per_atom_Å3": {"r²SCAN": 5.64, "HSE06": 5.57, "PBEsol": 5.61}, "bulk_modulus_GPa": {"r²SCAN": 451, "HSE06": 471, "PBEsol": 451}, "elastic_constants_in_r²SCAN_GPa": {"C11": 1113, "C12": 120, "C44": 588}, "band_gap_eV": {"r²SCAN": 4.36, "HSE06": 5.33, "PBEsol": 4.03}, "gap_under_pressure_meV_per_GPa": {"r²SCAN": 5.1, "HSE06": 5.3, "PBEsol": 5.0}}, "lowest_form": {"charge": 1, "net_spin_μB": 0, "structure_in_r²SCAN": {"point_group_within_0.04_Å": "-43m", "in_words": "One Li lies between the sites, with 4 C at 1.63 Å and 6 C at 1.83 Å.", "nearest_atoms_Å": ["Li 0.00 0.00 0.00", "C -0.94 -0.94 0.94", "C 0.94 0.94 0.94", "C 0.94 -0.94 -0.94", "C -0.94 0.94 -0.94", "C 0.00 0.00 1.83", "C 0.00 0.00 -1.83", "C 0.00 -1.83 0.00", "C 1.83 0.00 0.00", "C -1.83 0.00 0.00", "C 0.00 1.83 0.00"]}, "Bader_charges_and_volumes_in_r²SCAN": "Li +0.80 e and 1.5 Å³", "elastic_dipole_eV": {"r²SCAN": [15.6, 15.6, 15.6, 0.0, 0.0, 0.0], "HSE06": [15.5, 15.5, 15.5, 0.0, 0.0, 0.0], "PBEsol": [15.3, 15.3, 15.3, 0.0, 0.0, 0.0]}, "relaxation_volume_Å3": {"r²SCAN": 5.6, "HSE06": 5.3, "PBEsol": 5.4}, "relaxation_volume_with_the_Fermi_level_at_the_conduction_band_Å3": {"r²SCAN": 6.4, "HSE06": 6.1, "PBEsol": 6.2}}, "saddle": {"charge": 1, "net_spin_μB": 0, "structure_in_r²SCAN": {"point_group_within_0.04_Å": "-3m", "in_words": "One Li lies between the sites, with 6 C at 1.60 Å.", "nearest_atoms_Å": ["Li 0.00 0.00 0.00", "C -0.49 -0.49 1.45", "C 0.49 0.49 -1.45", "C 0.49 -1.45 0.49", "C -1.45 0.49 0.49", "C -0.49 1.45 -0.49", "C 1.45 -0.49 -0.49"]}, "Bader_charges_and_volumes_in_r²SCAN": "Li +0.80 e and 1.6 Å³", "elastic_dipole_eV": {"r²SCAN": [19.2, 19.2, 19.2, -6.3, -6.3, -6.3], "HSE06": [19.1, 19.1, 19.1, -6.3, -6.3, -6.3], "PBEsol": [18.9, 18.9, 18.9, -6.1, -6.1, -6.1]}, "relaxation_volume_Å3": {"r²SCAN": 6.8, "HSE06": 6.5, "PBEsol": 6.7}, "relaxation_volume_with_the_Fermi_level_at_the_conduction_band_Å3": {"r²SCAN": 7.7, "HSE06": 7.4, "PBEsol": 7.5}}, "hop": {"largest_moves_between_its_ends": "Li by (-0.9, -0.9, -0.9) Å", "barrier_eV": {"r²SCAN": 1.9, "HSE06": 1.97, "PBEsol": 1.88}, "migration_dipole_eV": {"r²SCAN": [3.6, 3.6, 3.6, -6.3, -6.3, -6.3], "HSE06": [3.6, 3.6, 3.6, -6.3, -6.3, -6.3], "PBEsol": [3.6, 3.6, 3.6, -6.1, -6.1, -6.1]}, "migration_volume_Å3": {"r²SCAN": 1.3, "HSE06": 1.2, "PBEsol": 1.3}, "slopes_of_the_barrier": {"meV_per_%_of_biaxial_strain": {"(0 0 1), (0 1 0), (1 0 0)": {"r²SCAN": -64, "HSE06": -63, "PBEsol": -62}}, "meV_per_%_of_strain_under_uniaxial_stress": {"[1 1 0], [0 1 1], [1 0 1]": {"r²SCAN": 32, "HSE06": 32, "PBEsol": 31}, "[1 -1 0], [1 0 -1], [0 1 -1]": {"r²SCAN": -95, "HSE06": -94, "PBEsol": -93}}}, "classical_rates_with_an_assumed_prefactor_of_1e13_per_s": {"at_400_°C": {"log10_of_hops_per_s": {"r²SCAN": -1.3, "HSE06": -1.7, "PBEsol": -1.1}, "factor_at_1_GPa_of_pressure": {"r²SCAN": 0.87, "HSE06": 0.88, "PBEsol": 0.87}, "range_of_the_methods_in_decades": 0.7}, "at_1000_°C": {"log10_of_hops_per_s": {"r²SCAN": 5.5, "HSE06": 5.2, "PBEsol": 5.6}, "factor_at_1_GPa_of_pressure": {"r²SCAN": 0.93, "HSE06": 0.93, "PBEsol": 0.93}, "range_of_the_methods_in_decades": 0.3}}}, "agreement_of_the_methods": "Each of the defect's volumes and slopes has 3 methods. Of the 8 that aren't close to zero, they agree on every sign, and their range is a median 4% of the largest size.", "series_in_r²SCAN": {"hydrostatic_pressure": {"volume_change_%": [-1.5, 0.0, 1.5], "pressure_GPa": [6.97, 0.0, -6.56], "lowest_form": {"mean_distance_from_Li_to_its_4_nearest_C_Å": [1.618, 1.626, 1.635]}, "saddle": {"mean_distance_from_Li_to_its_6_nearest_C_Å": [1.596, 1.605, 1.614]}, "barrier_eV": [1.958, 1.904, 1.85]}, "biaxial_strain_on_(0 0 1)_unless_another_is_named": {"strain_%": [-2.0, -1.0, 0.0, 1.0, 2.0], "stress_GPa": [-26.07, -12.54, 0.0, 11.62, 22.38], "volume_change_per_unit_strain": 1.78, "lowest_form": {"mean_distance_from_Li_to_its_4_nearest_C_Å": [1.606, 1.616, 1.626, 1.637, 1.647]}, "saddle": {"mean_distance_from_Li_to_its_6_nearest_C_Å": [1.584, 1.594, 1.605, 1.615, 1.626]}, "barrier_eV": [2.03, 1.968, 1.904, 1.839, 1.774]}, "uniaxial_stress_along_[1 1 0]_unless_another_is_named": {"strain_%": [-1.0, 0.0, 1.0], "stress_GPa": [-12.3, 0.0, 11.54], "volume_change_per_unit_strain": 0.88, "lowest_form": {"mean_distance_from_Li_to_its_4_nearest_C_Å": [1.621, 1.626, 1.631]}, "saddle": {"direction": ["[1 1 0]", null, "[1 -1 0]"], "mean_distance_from_Li_to_its_6_nearest_C_Å": [1.602, 1.605, 1.612]}, "barrier_eV": [1.87, 1.904, 1.81]}}, "run_times": ["r²SCAN relaxation and search for lower states of the perfect supercell, in the DFT code (256 atoms): 114 s on 8 vCPUs (AMD EPYC).", "r²SCAN relaxation and search for lower states, in the DFT code (257 atoms): 80 s on 8 vCPUs (AMD EPYC).", "r²SCAN relaxations and searches for lower states under strain of the perfect supercell, in the DFT code, 4 runs (256 atoms): 117 to 201 s each on 8 vCPUs (AMD EPYC).", "r²SCAN relaxations and searches for lower states under strain, in the DFT code (257 atoms): 535 s on 8 vCPUs (AMD EPYC).", "r²SCAN saddle search and search for lower states, in the DFT code (257 atoms): 451 s on 8 vCPUs (AMD EPYC).", "r²SCAN saddle searches and searches for lower states under strain, in the DFT code (257 atoms): 539 s on 8 vCPUs (AMD EPYC).", "HSE06 relaxation and search for lower states of the perfect supercell, in the DFT code (256 atoms): 571 s on 8 vCPUs (AMD EPYC).", "HSE06 relaxation and search for lower states, in the DFT code (257 atoms): 32 s on one H200.", "HSE06 saddle search and search for lower states, in the DFT code (257 atoms): 23 s on one H200.", "PBEsol relaxation and search for lower states of the perfect supercell, in the DFT code (256 atoms): 39 s on 8 vCPUs (AMD EPYC).", "PBEsol relaxation and search for lower states, in the DFT code (257 atoms): 152 s on 8 vCPUs (Intel Xeon).", "PBEsol saddle search and search for lower states, in the DFT code (257 atoms): 48 s on 8 vCPUs (AMD EPYC)."]}